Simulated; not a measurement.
{"formula": "Sr2Ag(AsO4)2", "space_group": "C2/m", "property": "lattice thermal conductivity", "of": {"temperature_K": 600}, "method": {"name": "the phonons' Boltzmann equation with three-phonon, four-phonon and isotope scattering but none by spins, and wave-like tunnelling between branches, on forces from r²SCAN", "program": "The DFT code, phono3py 4.13 and FourPhonon 1.3, with our own scripts for the force constants", "known_error": "Our test against measurement left out runs that failed such a check."}, "notes": ["The crystal is taken as perfectly ordered, and any mixing of its elements on one kind of site, as in a solid solution, would usually lower the conductivity, and greatly if their masses differ widely.", "An element's sites are numbered in the order in which the structure lists them.", "Wavevectors q are in the reciprocal axes of the conventional cell.", "The remaining notes are on the crystal's structure and ground state.", "r²SCAN can choose the wrong magnetic order, or give one to a crystal that really has none."], "caution": "Some of these results are doubtful; see the notes after them.", "structure": {"cell": {"a": 12.043, "b": 5.409, "c": 6.699, "beta": 108.06}, "sites": [["Ag", "2a", 0, 0, 0], ["Sr", "4i", 0.3319, 0, 0.2792], ["As", "4i", 0.3494, 0, 0.7798], ["O", "4i", 0.216, 0, 0.6024], ["O", "4i", 0.4536, 0, 0.6644], ["O", "8j", 0.142, 0.2522, 0.0565]], "relaxed_in": "r²SCAN", "starting_structure": "a calculated one, made by putting other elements into a structure from the Materials Project or the Crystallography Open Database and relaxing it with the learned potential PET-OMat"}, "values": {"conductivity_W_per_m_K": null}, "ground_state": {"method": "r²SCAN", "program": "dft", "energy_above_hull_meV_per_atom": 21, "magnetic_order": "antiferromagnetic"}, "notes_on_the_results": {"notes": ["The conductivity isn't settled, since the fitted force constants miss the harmonic forces by 30.5%, where the limit is 15%. That is a failure of the fit, which in a magnet or a metal can come of the electrons changing their state as the atoms move.", "The solution itself came to 1.28 W/(m K), as a mean over directions. That and the figures below may be far off, and count as no values. The force constants were fitted to the forces in 54 randomly displaced supercells, with Born charges found by perturbation theory with PBEsol+U, on the crystal as relaxed in that, with a U of 5 eV on Ag.", "By direction, the solution came to 1.23 W/(m K) along a, 1.57 along b and 0.99 along c, and its principal values are 0.98, 1.29 and 1.57. The lowest lies 8° from c.", "The forces are those of the antiferromagnetic state that was calculated, at 0 K. Its spins then have less symmetry than the crystal, so the fit averages the force constants over their domains, and misses the harmonic forces by 30.5%. Heat that the spins carry is left out, and so is their scattering of phonons. That scattering would lower the lattice's part, above all where the spins are disordered. In our test at 300 K, MnF₂, MnO and MnTe, and NiO and Fe₂O₃ with a U, came out at 0.7 to 1.4 times their measured conductivities, but Cr₂O₃ at 3.4 times.", "The heat capacity is 2.39 MJ/(m³ K). In displacements as large as classical thermal motion's, the cubic forces are 24% of the harmonic ones. The strongest bonds set that figure, which says little of a loosely held atom. Over all the modes, most of which carry little heat, the phonons' widths are on average 6.8% of their frequencies. Four-phonon collisions make 7% of the scattering of those that carry the heat.", "Half of the heat is carried by phonons below 56 cm⁻¹, and nine tenths below 741, in a spectrum that reaches 917 and whose widest gap runs from 514 to 729. Half is carried by free paths of over 4.0 nm, in modes that hold 1.5% of the heat capacity. Half is carried by phonons that are faster than 2.3 km/s, and half by those that live longer than 1.7 ps. These medians follow whichever modes still carry the heat, so more scattering can raise them.", "By frequency, in steps of 100 cm⁻¹ from zero, the shares of the heat are 68, 10, 2, 3, 5, 0, 0 and 9%, with 2% above 800. By branch, counted from the lowest at each wavevector, the first 6 carry 17, 25, 19, 3, 2 and 2%, and the other 33 together 32%.", "These are the 8 modes with the largest shares of the heat on this mesh of 630 wavevectors, each with its number of equivalent wavevectors, its frequency, speed and lifetime, and their joint share: branch 3 at q = (1/5, 0, 0), ×2, 29 cm⁻¹, 5.1 km/s, 11 ps, 2.8%; branch 2 at q = (1/5, 1/9, 0), ×4, 26 cm⁻¹, 2.9 km/s, 13 ps, 2.3%; branch 3 at q = (0, 1/9, 0), ×2, 34 cm⁻¹, 4.6 km/s, 7.3 ps, 2.1%; branch 3 at q = (1/5, 1/9, 0), ×4, 44 cm⁻¹, 4.6 km/s, 4.2 ps, 1.9%; branch 2 at q = (1/5, 0, 0), ×2, 14 cm⁻¹, 2.4 km/s, 28 ps, 1.8%; branch 2 at q = (0, 1/9, 0), ×2, 20 cm⁻¹, 3.0 km/s, 12 ps, 1.4%; branch 2 at q = (1/5, 0, −1/7), ×2, 24 cm⁻¹, 3.0 km/s, 12 ps, 1.4%; branch 3 at q = (0, 1/9, 1/7), ×4, 40 cm⁻¹, 3.9 km/s, 3.6 ps, 1.2%. The modes nearest Γ also stand for the longer waves that the mesh misses, so their shares, and those of the lowest frequencies, depend on the mesh.", "It would be 7% higher without four-phonon scattering, the same with one isotope of each element, and the same by relaxation times, which treat every collision as resisting the flow. Tunnelling between modes gives 29% of it, or 0.38 W/(m K), which is left out of the shares of the heat above. Our own correction for the longest sound waves, which phono3py's mesh samples poorly, gives 8% of the conductivity. In grains of 100 nm, whose walls scatter every phonon, it is 1.19 W/(m K), or 93% as much. That includes 0.38 W/(m K) of tunnelling, which was calculated again with the walls' scattering added to the modes' widths. Of the heat in those grains, tunnelling aside, half is carried below 61 cm⁻¹ and nine tenths below 744, and the lowest three branches carry 57%. With tunnelling, the conductivity within such a grain is 1.10 W/(m K) along a, 1.49 along b and 0.93 along c. Tunnelling isn't calculated again for the mean values without four-phonon scattering and with one isotope of each element, but is held at 0.38 W/(m K).", "By the fitted force constants, the lowest optical mode at Γ is 70 cm⁻¹, moving the atoms mostly along b, with 69% of its kinetic energy on Sr, 17% on As and 14% on O; and the lowest mode of the waves that double the cell, at q = (1, 0, 1/2), is 20 cm⁻¹, moving the atoms mostly along b, with 33% of its kinetic energy on As, 30% on O (15% on O1), 22% on Ag and 15% on Sr. Under 40 cm⁻¹ the fit can be off by tens of cm⁻¹, and can hide a weak instability. A mode can be low because its atoms are heavy, so these shares needn't show which atom is held most loosely.", "At 600 K its phonons are strongly damped. Heat then also shifts their frequencies, which is left out, and can change the value by a third or more.", "Its harmonic spectrum, by frozen waves, leaves it unsettled whether any mode is imaginary. The lowest came out at 10i cm⁻¹ at q = (1/3, 0, −1/3).", "The remaining notes are on the crystal's structure and ground state.", "Without a U, the gap in r²SCAN of a compound with moments on an open d shell can be several times too narrow."]}, "run_times": {"this_property": ["Drawing of randomly displaced supercells: 3 s on 4 vCPUs (Intel Xeon).", "r²SCAN single point, 58 runs (spin-polarised): from 20 s (78 atoms, 4 k-points) to 2.5 min (130 atoms, 2×2×2 k-mesh) on 16 vCPUs (AMD EPYC), summing to 52 min.", "PBEsol+U single point, 4 runs (26 atoms, spin-polarised): from 10 s (30 k-points) to 29 s (128 k-points) on 16 vCPUs (AMD EPYC), summing to 76 s.", "PBEsol+U search for the lowest filling of the orbitals (26 atoms, 8 k-points, spin-polarised, light settings): 31 s on 4 vCPUs (AMD EPYC).", "PBEsol+U relaxation, 2 runs (26 atoms, 60 k-points, spin-polarised): 24 s (2 steps) and 48 s (9 steps) on 16 vCPUs (AMD EPYC).", "PBEsol+U single point with band energies, 3 runs (26 atoms, 100 k-points, spin-polarised): from 23 s (bands at 15 k-points) to 56 s (bands at 191 k-points) on 16 vCPUs (AMD EPYC), summing to 1.9 min.", "PBEsol+U DFPT permittivity and Born charges with their ground state (26 atoms, 60 k-points, further k-points of its own for the field's response, spin-polarised): 3.3 min on 16 vCPUs (AMD EPYC).", "phono3py and FourPhonon, phonon Boltzmann transport with three-phonon scattering and randomly sampled four-phonon processes, after a fit of force constants to given forces (13 atoms, 630 three-phonon q-points): 5.5 min on 16 vCPUs (AMD EPYC).", "Together these used 18 vCPU-hours."]}}